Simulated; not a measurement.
{"formula": "AgCu2PS4", "space_group": "Pmn2_1", "property": "refractive index and optical absorption", "method": {"name": "r²SCAN by independent particles, moved to HSE06's gap, without excitons, local fields, phonons or spin–orbit coupling", "program": "dft", "known_error": "In our tests on 54 crystals with direct gaps over 1.2 eV, it missed the refractive index measured below the gap by 3% on average, while Abbe numbers were about a quarter too high, and absorption near the edge was often only half the measured."}, "notes": ["The onsets share the error of HSE06's gap. In our tests on 80 compounds of Cu or Ag, HSE06 missed the measured gap by 0.35 eV on average, and was usually too narrow.", "The remaining notes are on the crystal's structure and ground state.", "r²SCAN puts Cu's and Ag's filled d levels too high, so such a compound's gap is typically 0.6 to 1.1 eV too narrow, and can close."], "structure": {"cell": {"a": 7.633, "b": 6.267, "c": 6.176}, "sites": [["Ag", "2a", 0, 0.1486, 0], ["Cu", "4b", 0.2486, 0.3187, 0.5009], ["P", "2a", 0, 0.8129, 0.5085], ["S", "2a", 0, 0.1343, 0.5937], ["S", "2a", 0, 0.779, 0.174], ["S", "4b", 0.2204, 0.6622, 0.6333]], "relaxed_in": "r²SCAN", "starting_structure": "a calculated one from the Materials Project"}, "values": {"refractive_index_at_long_wavelengths": 2.66, "electronic_permittivity": 7.09, "refractive_index_at_589_nm": 2.87, "refractive_index_at_589_nm_by_polarisation": {"along a": 2.84, "along b": 2.88, "along c": 2.9}, "birefringence_at_long_wavelengths": 0.051, "birefringence_at_589_nm": 0.064, "abbe_number": null, "onset_of_direct_absorption_at_1_per_μm_eV": 2.68, "onset_above_band_gap_eV": 0.25, "onset_of_direct_absorption_at_10_per_μm_eV": 3.2, "direct_absorption_at_589_nm_per_μm": 0, "efficiency_of_an_ideal_solar_cell_0.5_μm_thick_by_direct_absorption_percent": 8.3}, "ground_state": {"method": "r²SCAN", "program": "dft", "energy_above_hull_meV_per_atom": 0, "magnetic_order": "none"}, "notes_on_the_results": {"notes": ["Every transition is moved up by 0.92 eV, which makes the least direct gap 2.60 eV, as in HSE06. The band gap in HSE06 is 2.43 eV, and without phonons nothing is absorbed between the two.", "The transition across r²SCAN's least direct gap, at Γ, is allowed: its Kane energy 2|p|²/m is 1.1 eV, as a mean over polarisations (3.2 along a, 0.00 along b and 0.00 along c). Another strong transition lies only 0.09 eV higher, and isn't counted.", "Some polarisation reaches 1 per μm at 2.63 eV, and at 2.74 eV all of them do, a spread of 0.11 eV. By axis, it is first reached at 2.63 eV along a, 2.68 eV along b and 2.74 eV along c.", "Up to 10 eV, the mean ε₂, smoothed, has peaks of 11 at 4.3 eV, 7.5 at 8.0 eV and 7.3 at 9.7 eV.", "The mean index rises by 0.2227 from 656 to 486 nm, for an Abbe number of 8.4, which doesn't count, since the crystal absorbs at or near those wavelengths.", "Sunlight (AM1.5G) offers 7.2 mA/cm² above the band gap of 2.43 eV, of which a film 500 nm thick on a mirror, with no reflection at its front, absorbs 4.3. With only the radiative loss of a perfect absorber with that gap, a film's efficiency would be 8.3%."]}, "run_times": {"this_property": ["HSE06 single point with band energies (16 atoms, 36 k-points, bands at 4 k-points): 2.0 min on 16 vCPUs (Intel Xeon).", "r²SCAN single point with independent-particle optics, 2 runs (16 atoms, 72 k-points): 21 s (1 k-point for the optics, 26 empty bands) and 4.0 min (59 empty bands) on 4 vCPUs (AMD EPYC).", "Together these used 49 vCPU-minutes."]}}